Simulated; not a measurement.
{"formula": "VO(PO4)", "space_group": "P4/n", "property": "effective masses", "method": {"name": "r²SCAN+rVV10 without spin–orbit coupling or phonons, as the bare bands' conductivity masses, averaged over each edge's carriers at 300 K", "program": "The DFT code and BoltzTraP2 26.3.1"}, "notes": ["A carrier's mass is the harmonic mean over directions.", "The distance to the next band is the least at one k-point, among the states within 0.1 eV of the edge.", "Coordinates of k are in the reciprocal axes of the conventional cell.", "The remaining notes are on the crystal's structure and ground state.", "In our tests on thirteen oxides of pentavalent V, the gap in r²SCAN was from 13% narrower than the measured one to 30% wider, and more often wider."], "caution": "Some of these results are doubtful; see the notes after them.", "values": {"electron_mass_mₑ": 6.2, "electron_masses_by_direction_mₑ": {"in the ab plane": 4.6, "along c": 20}, "electron_density_of_states_mass_mₑ": 6.5, "effective_density_of_conduction_states_at_300_K_per_cm3": 4.1e+20, "conduction_bottom_at": "Z", "distance_to_the_next_conduction_band_eV": 0.23, "hole_mass_mₑ": 7.8, "hole_masses_by_direction_mₑ": {"in the ab plane": 10, "along c": 5.4}, "hole_density_of_states_mass_mₑ": 20, "effective_density_of_valence_states_at_300_K_per_cm3": 2.2e+21, "valence_top_at": "near k = (0.08, 0.4, 0.5)", "distance_to_the_next_valence_band_eV": 0.0}, "structure": {"origin_choice": 2, "cell": {"a": 6.006, "c": 4.243}, "sites": [["V", "2c", 0.25, 0.25, 0.2957], ["P", "2a", 0.25, 0.75, 0], ["O", "2c", 0.25, 0.25, 0.667], ["O", "8g", 0.05, 0.6961, 0.7903]], "relaxed_in": "r²SCAN+rVV10", "starting_structure": "a calculated one from the Materials Project"}, "ground_state": {"method": "r²SCAN+rVV10", "program": "dft", "energy_above_hull_meV_per_atom": 0, "magnetic_order": "none"}, "notes_on_the_results": {"on_the_method": {"known_error": "We have no test on bands as narrow as its electrons' and holes', whose masses depend strongly on the functional, and whose real carriers often hop as small polarons."}}, "run_times": {"this_property": ["r²SCAN+rVV10 single point with band energies, 2 runs (14 atoms, 54 k-points): 5 s (bands at 1 k-point) and 12 s (bands at 54 k-points) on 4 vCPUs.", "r²SCAN+rVV10 single point with band energies, 4 runs (14 atoms, 54 k-points): from 7 s (bands at 281 k-points) to 13 s (bands at 173 k-points) on 16 vCPUs (AMD EPYC), summing to 38 s.", "BoltzTraP2, band interpolation and Boltzmann transport (14 atoms, 7 bands, 468 irreducible k-points): 7 s on 4 vCPUs (AMD EPYC).", "Together these used 12 vCPU-minutes."]}}